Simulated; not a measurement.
{"series": "On β-ZrF₄(100) with one added ZrF₄ unit, one Zr atom takes one OiPr after another", "what_changes": "their number", "about": "These values are gathered from the members' own records, and the series may have further members that aren't given here. A pair of members is compared in the methods that have both. The methods disagree on it if two put it in opposite orders, each by more than any stated margin, and it's otherwise too close to tell if one is within that margin. Signs are counted likewise. A percentage is null where the mean size is within the margin. Agreement between methods doesn't show that they're right.", "quantities": [{"quantity": "the energy to take up the last ligand from its acid, in eV", "methods_and_checks": ["A model of a step in thermal atomic layer etching. Materials and reagents are varied systematically, so this pair needn't be a known or workable etch. Each value is the energy of its equation's right side less the left, so a large positive one is a very unfavourable step. What isn't in square brackets is a gas. Each gas is the one written molecule, though some would condense or form dimers, as those of Al and Ga do strongly. Plane-wave PAW DFT, with no zero-point terms. Learned potentials proposed the structures, r²SCAN+rVV10 converged them, and any other method is a single point on those. RPBE has no dispersion term, so can put a state that dispersion binds, as it does a large adsorbed molecule, far too high. This sort missed our check against the temperatures at which chlorosilanes and TiCl₄ begin to etch fluoride powders, which tests only an order. Over 17 cases, the energy of an atom's whole removal from one flat face in r²SCAN+rVV10 put 28 of 38 like pairs (74%) in the measured order, where the mark was 75% and chance gives 50%. Those cases rest on seven slabs, and no other ligand or sort of surface was tested. With two or more ligands on the atom, one search alone can miss a far lower form. "], "members": [{"member": "1", "note": "[surface] + iPrOH → [Zr with 1 OiPr] + HF. It starts from a rebuilt surface, 0.06 eV below the prepared one in r²SCAN+rVV10, in which the Zr atom has 6 F as neighbours. HSE06-D3(BJ), rev-vdW-DF2 and above all RPBE put the prepared surface below the rebuilt one, which shifts their values wherever only one side is rebuilt. OiPr is isopropoxide.", "r²SCAN+rVV10": -0.11, "rev-vdW-DF2": -0.06, "ωB97M-V": -0.15}, {"member": "2", "note": "[Zr with 1 OiPr] + iPrOH → [Zr with 2 OiPr] + HF. It starts from a rebuilt surface, 0.06 eV below the prepared one in r²SCAN+rVV10, in which the Zr atom has 6 F as neighbours. HSE06-D3(BJ), rev-vdW-DF2 and above all RPBE put the prepared surface below the rebuilt one, which shifts their values wherever only one side is rebuilt. With 2 OiPr, the Zr atom has moved 2.9 Å from its place in the rebuilt surface. OiPr is isopropoxide.", "r²SCAN+rVV10": 0.03, "rev-vdW-DF2": -0.19, "RPBE": -0.2, "ωB97M-V": 0.04}, {"member": "3", "note": "[Zr with 2 OiPr] + iPrOH → [Zr with 3 OiPr] + HF. It starts from a rebuilt surface, 0.06 eV below the prepared one in r²SCAN+rVV10, in which the Zr atom has 6 F as neighbours. HSE06-D3(BJ), rev-vdW-DF2 and above all RPBE put the prepared surface below the rebuilt one, which shifts their values wherever only one side is rebuilt. With 2 OiPr, the Zr atom has moved 2.9 Å from its place in the rebuilt surface. With 3 OiPr, the Zr atom has moved 2.9 Å from its place in the rebuilt surface. OiPr is isopropoxide.", "r²SCAN+rVV10": 0.17, "HSE06-D3(BJ)": 0.1, "rev-vdW-DF2": 0.17, "ωB97M-V": 0.12}, {"member": "4", "note": "[Zr with 3 OiPr] + iPrOH → [Zr with 4 OiPr] + HF. It starts from a rebuilt surface, 0.06 eV below the prepared one in r²SCAN+rVV10, in which the Zr atom has 6 F as neighbours. HSE06-D3(BJ), rev-vdW-DF2 and above all RPBE put the prepared surface below the rebuilt one, which shifts their values wherever only one side is rebuilt. With 3 OiPr, the Zr atom has moved 2.9 Å from its place in the rebuilt surface. With 4 OiPr, the Zr atom has moved 2.9 Å from its place in the rebuilt surface. OiPr is isopropoxide. By a learned potential, the surface with 4 OiPr on its Zr atom and 4 F fewer is metastable by about 0.2 eV.", "r²SCAN+rVV10": 0.3, "HSE06-D3(BJ)": 0.22, "rev-vdW-DF2": 0.28, "ωB97M-V": 0.22}]}, {"quantity": "the energy for the atom to leave with its ligands, in eV", "methods_and_checks": ["A model of a step in thermal atomic layer etching. Materials and reagents are varied systematically, so this pair needn't be a known or workable etch. Each value is the energy of its equation's right side less the left, so a large positive one is a very unfavourable step. What isn't in square brackets is a gas. Each gas is the one written molecule, though some would condense or form dimers, as those of Al and Ga do strongly. Plane-wave PAW DFT, with no zero-point terms. Learned potentials proposed the structures, r²SCAN+rVV10 converged them, and any other method is a single point on those. RPBE has no dispersion term, so can put a state that dispersion binds, as it does a large adsorbed molecule, far too high. This sort missed our check against the temperatures at which chlorosilanes and TiCl₄ begin to etch fluoride powders, which tests only an order. Over 17 cases, the energy of an atom's whole removal from one flat face in r²SCAN+rVV10 put 28 of 38 like pairs (74%) in the measured order, where the mark was 75% and chance gives 50%. Those cases rest on seven slabs, and no other ligand or sort of surface was tested. With two or more ligands on the atom, one search alone can miss a far lower form. "], "members": [{"member": "1", "note": "[Zr with 1 OiPr] → [vacancy] + ZrF₃(OiPr). It starts from a rebuilt surface, 0.06 eV below the prepared one in r²SCAN+rVV10, in which the Zr atom has 6 F as neighbours. HSE06-D3(BJ), rev-vdW-DF2 and above all RPBE put the prepared surface below the rebuilt one, which shifts their values wherever only one side is rebuilt.", "r²SCAN+rVV10": 2.57, "HSE06-D3(BJ)": 1.96, "rev-vdW-DF2": 1.59, "ωB97M-V": 2.59}, {"member": "2", "note": "[Zr with 2 OiPr] → [vacancy] + ZrF₂(OiPr)₂. It starts from a rebuilt surface, 0.06 eV below the prepared one in r²SCAN+rVV10, in which the Zr atom has 6 F as neighbours. HSE06-D3(BJ), rev-vdW-DF2 and above all RPBE put the prepared surface below the rebuilt one, which shifts their values wherever only one side is rebuilt. With 2 OiPr, the Zr atom has moved 2.9 Å from its place in the rebuilt surface.", "r²SCAN+rVV10": 2.96, "HSE06-D3(BJ)": 2.46, "rev-vdW-DF2": 2.17, "RPBE": -0.41, "ωB97M-V": 2.94}, {"member": "3", "note": "[Zr with 3 OiPr] → [vacancy] + ZrF(OiPr)₃. It starts from a rebuilt surface, 0.06 eV below the prepared one in r²SCAN+rVV10, in which the Zr atom has 6 F as neighbours. HSE06-D3(BJ), rev-vdW-DF2 and above all RPBE put the prepared surface below the rebuilt one, which shifts their values wherever only one side is rebuilt. With 3 OiPr, the Zr atom has moved 2.9 Å from its place in the rebuilt surface.", "r²SCAN+rVV10": 3.27, "HSE06-D3(BJ)": 2.78, "rev-vdW-DF2": 2.46, "ωB97M-V": 3.26}, {"member": "4", "note": "[Zr with 4 OiPr] → [vacancy] + Zr(OiPr)₄. It starts from a rebuilt surface, 0.06 eV below the prepared one in r²SCAN+rVV10, in which the Zr atom has 6 F as neighbours. HSE06-D3(BJ), rev-vdW-DF2 and above all RPBE put the prepared surface below the rebuilt one, which shifts their values wherever only one side is rebuilt. With 4 OiPr, the Zr atom has moved 2.9 Å from its place in the rebuilt surface. By a learned potential, the surface with 4 OiPr on its Zr atom and 4 F fewer is metastable by about 0.2 eV.", "r²SCAN+rVV10": 3.55, "HSE06-D3(BJ)": 3.07, "rev-vdW-DF2": 2.72, "ωB97M-V": 3.58}]}, {"quantity": "the energy of the whole removal from this site, in eV", "methods_and_checks": ["A model of a step in thermal atomic layer etching. Materials and reagents are varied systematically, so this pair needn't be a known or workable etch. Each value is the energy of its equation's right side less the left, so a large positive one is a very unfavourable step. What isn't in square brackets is a gas. Each gas is the one written molecule, though some would condense or form dimers, as those of Al and Ga do strongly. Plane-wave PAW DFT, with no zero-point terms. Learned potentials proposed the structures, r²SCAN+rVV10 converged them, and any other method is a single point on those. RPBE has no dispersion term, so can put a state that dispersion binds, as it does a large adsorbed molecule, far too high. This sort missed our check against the temperatures at which chlorosilanes and TiCl₄ begin to etch fluoride powders, which tests only an order. Over 17 cases, the energy of an atom's whole removal from one flat face in r²SCAN+rVV10 put 28 of 38 like pairs (74%) in the measured order, where the mark was 75% and chance gives 50%. Those cases rest on seven slabs, and no other ligand or sort of surface was tested. With two or more ligands on the atom, one search alone can miss a far lower form. "], "members": [{"member": "1", "note": "[surface] + iPrOH → [vacancy] + ZrF₃(OiPr) + HF. It starts from a rebuilt surface, 0.06 eV below the prepared one in r²SCAN+rVV10, in which the Zr atom has 6 F as neighbours. HSE06-D3(BJ), rev-vdW-DF2 and above all RPBE put the prepared surface below the rebuilt one, which shifts their values wherever only one side is rebuilt.", "r²SCAN+rVV10": 2.45, "HSE06-D3(BJ)": 1.82, "rev-vdW-DF2": 1.53, "ωB97M-V": 2.44}, {"member": "2", "note": "[surface] + 2 iPrOH → [vacancy] + ZrF₂(OiPr)₂ + 2 HF. It starts from a rebuilt surface, 0.06 eV below the prepared one in r²SCAN+rVV10, in which the Zr atom has 6 F as neighbours. HSE06-D3(BJ), rev-vdW-DF2 and above all RPBE put the prepared surface below the rebuilt one, which shifts their values wherever only one side is rebuilt.", "r²SCAN+rVV10": 2.88, "HSE06-D3(BJ)": 2.18, "rev-vdW-DF2": 1.93, "RPBE": 0.07, "ωB97M-V": 2.84}, {"member": "3", "note": "[surface] + 3 iPrOH → [vacancy] + ZrF(OiPr)₃ + 3 HF. It starts from a rebuilt surface, 0.06 eV below the prepared one in r²SCAN+rVV10, in which the Zr atom has 6 F as neighbours. HSE06-D3(BJ), rev-vdW-DF2 and above all RPBE put the prepared surface below the rebuilt one, which shifts their values wherever only one side is rebuilt.", "r²SCAN+rVV10": 3.36, "HSE06-D3(BJ)": 2.6, "rev-vdW-DF2": 2.38, "RPBE": 0.7, "ωB97M-V": 3.29}, {"member": "4", "note": "[surface] + 4 iPrOH → [vacancy] + Zr(OiPr)₄ + 4 HF. It starts from a rebuilt surface, 0.06 eV below the prepared one in r²SCAN+rVV10, in which the Zr atom has 6 F as neighbours. HSE06-D3(BJ), rev-vdW-DF2 and above all RPBE put the prepared surface below the rebuilt one, which shifts their values wherever only one side is rebuilt.", "r²SCAN+rVV10": 3.94, "HSE06-D3(BJ)": 3.1, "rev-vdW-DF2": 2.92, "ωB97M-V": 3.83}]}, {"quantity": "the energy of the whole removal from the bulk crystal, in eV", "methods_and_checks": ["A model of a step in thermal atomic layer etching. Materials and reagents are varied systematically, so this pair needn't be a known or workable etch. Each value is the energy of its equation's right side less the left, so a large positive one is a very unfavourable step. What isn't in square brackets is a gas. Each gas is the one written molecule, though some would condense or form dimers, as those of Al and Ga do strongly. Plane-wave PAW DFT, with no zero-point terms. Learned potentials proposed the structures, r²SCAN+rVV10 converged them, and any other method is a single point on those. RPBE has no dispersion term, so can put a state that dispersion binds, as it does a large adsorbed molecule, far too high. This sort missed our check against the temperatures at which chlorosilanes and TiCl₄ begin to etch fluoride powders, which tests only an order. Over 17 cases, the energy of an atom's whole removal from one flat face in r²SCAN+rVV10 put 28 of 38 like pairs (74%) in the measured order, where the mark was 75% and chance gives 50%. Those cases rest on seven slabs, and no other ligand or sort of surface was tested. With two or more ligands on the atom, one search alone can miss a far lower form. "], "members": [{"member": "1", "note": "[Zr's share of the crystal] + iPrOH → ZrF₃(OiPr) + HF.", "r²SCAN+rVV10": 2.95, "HSE06-D3(BJ)": 2.57, "rev-vdW-DF2": 2.21, "RPBE": 0.79, "ωB97M-V": 2.95}, {"member": "2", "note": "[Zr's share of the crystal] + 2 iPrOH → ZrF₂(OiPr)₂ + 2 HF.", "r²SCAN+rVV10": 3.37, "HSE06-D3(BJ)": 2.93, "rev-vdW-DF2": 2.61, "RPBE": 1.32, "ωB97M-V": 3.34}, {"member": "3", "note": "[Zr's share of the crystal] + 3 iPrOH → ZrF(OiPr)₃ + 3 HF.", "r²SCAN+rVV10": 3.86, "HSE06-D3(BJ)": 3.35, "rev-vdW-DF2": 3.06, "RPBE": 1.94, "ωB97M-V": 3.79}, {"member": "4", "note": "[Zr's share of the crystal] + 4 iPrOH → Zr(OiPr)₄ + 4 HF.", "r²SCAN+rVV10": 4.43, "HSE06-D3(BJ)": 3.85, "rev-vdW-DF2": 3.6, "RPBE": 2.59, "ωB97M-V": 4.33}], "agreement": {"margin": 0.03, "all methods but RPBE": {"on_each_member's_sign": {"agree": 4, "disagree": 0}, "on_each_pair's_order": {"agree": 6, "disagree": 0}}, "all methods": {"on_each_member's_sign": {"agree": 4, "disagree": 0}, "on_each_pair's_order": {"agree": 6, "disagree": 0}}, "HSE06-D3(BJ) against r²SCAN+rVV10": {"on_each_member's_sign": {"agree": 4, "disagree": 0}, "on_each_pair's_order": {"agree": 6, "disagree": 0}, "mean_difference": -0.477, "mean_absolute_difference_as_percent_of_the_mean_size": 13.1, "mean_absolute_difference_in_changes_between_members_as_percent_of_their_mean_size": 13.6}, "rev-vdW-DF2 against r²SCAN+rVV10": {"on_each_member's_sign": {"agree": 4, "disagree": 0}, "on_each_pair's_order": {"agree": 6, "disagree": 0}, "mean_difference": -0.782, "mean_absolute_difference_as_percent_of_the_mean_size": 21.4, "mean_absolute_difference_in_changes_between_members_as_percent_of_their_mean_size": 6.3}, "ωB97M-V against r²SCAN+rVV10": {"on_each_member's_sign": {"agree": 4, "disagree": 0}, "on_each_pair's_order": {"agree": 6, "disagree": 0}, "mean_difference": -0.05, "mean_absolute_difference_as_percent_of_the_mean_size": 1.4, "mean_absolute_difference_in_changes_between_members_as_percent_of_their_mean_size": 6.9}, "RPBE against r²SCAN+rVV10": {"on_each_member's_sign": {"agree": 4, "disagree": 0}, "on_each_pair's_order": {"agree": 6, "disagree": 0}, "mean_difference": -1.99, "mean_absolute_difference_as_percent_of_the_mean_size": 54.6, "mean_absolute_difference_in_changes_between_members_as_percent_of_their_mean_size": 22.1}}}]}